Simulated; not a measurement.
{"formula": "Nb3SBr7", "space_group": "P3m1", "property": "dielectric response", "method": {"name": "r²SCAN perturbation theory for the field, and r²SCAN+rVV10 finite displacements for the vibrations, at 0 K", "program": "dft", "known_error": "In our tests against measurements, in r²SCAN, electronic permittivities over 5, in transition metals' compounds, were typically 16% too high (12 crystals), and static ones under 20 in those compounds were 13% off (10, mostly measured at room temperature)."}, "notes": ["In our tests on crystals that have gaps under 1.5 eV and no Pb or Bi, the electronic permittivity was up to 40% off.", "The indices and the reflectance, at normal incidence, hold well below the gap and above the vibrations, and the polarisability is by Clausius and Mossotti's relation. A single permittivity is a mean over directions, and the single index and the reflectance follow from the mean electronic permittivity. The principal indices are listed lowest first, and the birefringence is their spread.", "Tensors have x along a and y in the plane of a and b, and a Born tensor is that of the atom at its site's listed position, with a row for each direction of the field. An element's sites are numbered in the structure's order.", "The listed frequencies are harmonic, at Γ and transverse, with each degenerate set given once. Stability away from Γ wasn't calculated.", "The static permittivity is for a cell that keeps its shape, so it leaves out any part from a piezoelectric strain."], "caution": "Some of these results are doubtful; see the notes after them.", "values": {"static_permittivity": 8.0, "electronic_permittivity": 6.28, "ionic_permittivity": 1.72, "refractive_index": 2.51, "principal_refractive_indices": [2.216, 2.638, 2.638], "birefringence": 0.422, "reflectance_below_the_gap": 0.184, "electronic_polarisability_Å3_per_formula_unit": 42.2, "static_permittivity_tensor": [[9.42, 0, 0], [0, 9.42, 0], [0, 0, 5.18]], "electronic_permittivity_tensor": [[6.96, 0, 0], [0, 6.96, 0], [0, 0, 4.91]], "born_charges_e": [{"site": "Nb", "mean": 2.13, "tensor": [[2.96, -0.76, 1.14], [-0.76, 2.08, -0.66], [0.32, -0.19, 1.36]]}, {"site": "S", "mean": -0.26, "tensor": [[-0.13, 0, 0], [0, -0.13, 0], [0, 0, -0.53]]}, {"site": "Br1", "mean": -0.98, "tensor": [[-1.32, 0, 0], [0, -1.32, 0], [0, 0, -0.31]]}, {"site": "Br2", "mean": -1.21, "tensor": [[-1.02, -0.89, 0.05], [-0.89, -2.05, -0.03], [-0.07, 0.04, -0.58]]}, {"site": "Br3", "mean": -0.5, "tensor": [[-0.52, 0.03, -0.42], [0.03, -0.49, 0.24], [-0.49, 0.29, -0.5]]}], "infrared_active_frequencies_cm-1": [71, 95, 119, 119, 131, 141, 143, 154, 158, 179, 187, 220, 246, 272, 285, 348, 437], "permittivity_that_each_adds": [0.23, 0.07, 0.0, 0.04, 0.02, 0.0, 0.01, 0.1, 0.14, 0.01, 0.71, 0.32, 0.01, 0.0, 0.04, 0.01, 0.01], "other_optical_frequencies_cm-1": [90, 130, 220], "highest_polar_longitudinal_frequency_cm-1": 438}, "structure": {"cell": {"a": 7.114, "c": 6.32}, "sites": [["Nb", "3d", 0.1347, 0.8653, 0], ["S", "1a", 0, 0, 0.2729], ["Br", "1b", "1/3", "2/3", 0.7775], ["Br", "3d", 0.5017, 0.4983, 0.2283], ["Br", "3d", 0.8308, 0.1692, 0.7324]], "relaxed_in": "r²SCAN+rVV10", "starting_structure": "a calculated one from the Materials Project"}, "ground_state": {"method": "r²SCAN+rVV10", "program": "dft", "energy_above_hull_meV_per_atom": 0, "magnetic_order": "none"}, "notes_on_the_results": {"notes": ["The least direct gap is only 0.95 eV in r²SCAN+rVV10, whose gaps are usually too narrow, so the electronic permittivity and the figures that grow with it may be too large. In our tests r²SCAN's ε∞ was 7% above measurement in GaAs, but 29% in Cu₂O, whose band edge has d states.", "Of the 1.72 that the ions add to the mean permittivity, 0.71 comes from the vibration at 187 cm⁻¹ (kinetic energy 54% Br and 41% Nb), 0.32 from that at 220 cm⁻¹ (62% Nb and 34% Br) and 0.23 from that at 71 cm⁻¹ (99% Br). The polar vibrations' mean frequency, weighted by what each adds and taken over inverse squares, is 133 cm⁻¹.", "The lowest optical vibration's kinetic energy is 99% Br, and the highest one's 77% S and 22% Nb.", "The remaining notes are on the crystal's structure and ground state.", "At its size, the gap in r²SCAN+rVV10 is typically 20 to 40% too narrow, by our tests, and can be under half the real one."]}, "run_times": {"this_property": ["r²SCAN+rVV10 finite-difference Γ-point phonons with their ground state (11 atoms, 5×5×5 k-mesh): 69 s on 16 vCPUs (AMD EPYC).", "r²SCAN DFPT permittivity and Born charges with their ground state (11 atoms, 5×5×5 k-mesh, further k-points of its own for the field's response): 13 s on 16 vCPUs (AMD EPYC).", "Together these used 22 vCPU-minutes."]}}